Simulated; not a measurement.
{"formula": "SrAg3Sb2", "space_group": "C2/m", "property": "electric field gradients and quadrupole couplings", "method": {"name": "r²SCAN+rVV10", "program": "dft", "known_error": "In our tests on 74 crystals, 83 quadrupole couplings of various elements lay typically 10% from the measured ones, and within 25% four times in five, though small ones can be far off."}, "notes": ["The gradients are for atoms at rest. Vzz is the tensor's principal value of largest size. A coupling is the size of eQVzz/h, for the isotope's tabulated quadrupole moment Q (Stone, IAEA, INDC(NDS)-0833, 2021). A site's number counts its element's sites in the structure's order.", "Spin–orbit coupling is left out, which can move the gradients at and beside Sb. In our tests it moved some heavy elements' by next to nothing, and Bi's in Bi₂Se₃ by over half."], "caution": "Some of these results are doubtful; see the notes after them.", "values": {"sites": {"Sr": {"Vzz_1e21_V_per_m2": 0.22, "asymmetry": 0.23, "isotope": "87Sr", "quadrupole_coupling_size_MHz": 1.61, "highest_NQR_line_MHz": 0.267}, "Ag1": {"Vzz_1e21_V_per_m2": 5.99, "asymmetry": 0.49}, "Ag2": {"Vzz_1e21_V_per_m2": -3.88, "asymmetry": 0.07}, "Ag3": {"Vzz_1e21_V_per_m2": 7.17, "asymmetry": 0.25}, "Sb1": {"Vzz_1e21_V_per_m2": -3.55, "asymmetry": 0.57, "Vzz_axis": "towards a neighbouring Ag", "isotope": "121Sb", "quadrupole_coupling_size_MHz": 46.6, "highest_NQR_line_MHz": 13.3}, "Sb2": {"Vzz_1e21_V_per_m2": 30.0, "asymmetry": 0.16, "Vzz_axis": "towards a neighbouring Sb", "isotope": "121Sb", "quadrupole_coupling_size_MHz": 394, "highest_NQR_line_MHz": 118}}}, "structure": {"cell": {"a": 17.401, "b": 4.552, "c": 8.172, "beta": 115.38}, "sites": [["Sr", "4i", 0.1402, 0, 0.0631], ["Ag", "4i", 0.0537, 0, 0.4062], ["Ag", "4i", 0.3054, 0, 0.5346], ["Ag", "4i", 0.4042, 0, 0.3347], ["Sb", "4i", 0.2047, 0, 0.7253], ["Sb", "4i", 0.4786, 0, 0.8076]], "relaxed_in": "r²SCAN+rVV10", "starting_structure": "a calculated one from the Alexandria database"}, "ground_state": {"method": "r²SCAN+rVV10", "program": "dft", "energy_above_hull_meV_per_atom": 36, "magnetic_order": "none"}, "notes_on_the_results": {"notes": ["At Sb1, a coarser mesh of k-points changes the gradient by 10%.", "By Löwdin's projections, Sb1's p orbital along the axis of Vzz holds 1.37 electrons, and the two across it 1.34 each on average; Sb2's p orbital along the axis of Vzz holds 1.06 electrons, and the two across it 1.41 each on average. These counts move charge from anions to cations, so they compare only between sites with like neighbours, and to about 0.03 electron. In our tests such counts followed large changes of a gradient, but not always those of about 10%.", "At Sr, Ag1, Ag2 and Ag3, a coarser mesh of k-points may change the gradient by up to a quarter, or by 0.04 × 10²¹ V/m² where it is small."]}, "run_times": {"this_property": ["r²SCAN+rVV10 single point with electric field gradients, 2 runs (12 atoms): 34 s (384 k-points) and 46 s (648 k-points) on 16 vCPUs (Intel Xeon).", "r²SCAN+rVV10 single point (12 atoms, 384 k-points): 61 s on 16 vCPUs (Intel Xeon).", "Together these used 38 vCPU-minutes."]}}